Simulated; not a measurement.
{"formula": "Tm4RhIn", "space_group": "F-43m", "property": "shifts of the vibrations at Γ with pressure", "method": {"name": "harmonic modes at Γ, from force constants by perturbation theory in r²SCAN, in cells with 2% less and more volume, with the shape and atoms relaxed", "program": "Our DFT code, with our own scripts for the modes and their slopes", "known_error": "In our only test on a metal, Sb, the slope was nearly twice the measured one, while in 14 insulators without moments, half of 62 measured slopes, all under 10 cm⁻¹ per GPa, were met within 0.4."}, "notes": ["A Grüneisen parameter is −d ln ν/d ln V, and a slope is that times the frequency over the bulk modulus, both at zero pressure and 0 K.", "Under 50 cm⁻¹ neither a Grüneisen parameter nor a slope counts as a value, since a small error in the forces can change them much.", "In our tests, two codes' Grüneisen parameters differed by up to 0.15 for lines above 170 cm⁻¹, and mostly by up to 0.4 for those from 90 to 150, and none under 90 was compared. For a line near 90 cm⁻¹ that pressure softens fast, they were −5.9 and −4.4.", "In our tests on 20 non-magnetic metals in r²SCAN, 1.5 times the k-points along each axis changed the highest line's Grüneisen parameter by 3% or less in 18, and by 10 and 14% in the other two.", "The k-points can move a metal's low modes far: in our tests a denser mesh raised one by half in one metal, and made a large imaginary one real in another.", "Our tests of these vibrations against measurement had no crystal with a partly filled 4f shell in the core.", "The remaining notes are on the crystal's structure and ground state.", "Tm is calculated as trivalent, with its 4f electrons held in the core, so their moment and levels are left out. Its PAW file is pslibrary's, regenerated with an added f projector that was set by agreement with VASP."], "caution": "Some of these results are doubtful; see the notes after them.", "values": {"highest_mode_slope_cm-1_per_GPa": 2.8, "highest_mode_gruneisen_parameter": 1.3, "least_gruneisen_parameter_of_modes_from_50_cm-1": 0.6, "modes": [{"frequency_cm-1": 40, "symmetry": "E", "allowed_in": "Raman", "gruneisen_parameter": null, "slope_cm-1_per_GPa": null, "kinetic_energy_and_motion": "Tm 91%"}, {"frequency_cm-1": 53, "symmetry": "T1", "allowed_in": "neither Raman nor infrared", "gruneisen_parameter": 1.4, "slope_cm-1_per_GPa": 1.0, "kinetic_energy_and_motion": "Tm 89%"}, {"frequency_cm-1": 61, "symmetry": "T2", "allowed_in": "Raman and infrared", "gruneisen_parameter": 1.5, "slope_cm-1_per_GPa": 1.3, "kinetic_energy_and_motion": "Tm 71%, Rh 20%"}, {"frequency_cm-1": 69, "symmetry": "T1", "allowed_in": "neither Raman nor infrared", "gruneisen_parameter": 1.1, "slope_cm-1_per_GPa": 1.1, "kinetic_energy_and_motion": "Tm 58%, Rh 34%"}, {"frequency_cm-1": 71, "symmetry": "E", "allowed_in": "Raman", "gruneisen_parameter": 1.1, "slope_cm-1_per_GPa": 1.1, "kinetic_energy_and_motion": "Tm 87%"}, {"frequency_cm-1": 78, "symmetry": "T2", "allowed_in": "Raman and infrared", "gruneisen_parameter": 1.4, "slope_cm-1_per_GPa": 1.5, "kinetic_energy_and_motion": "Tm 92%"}, {"frequency_cm-1": 79, "symmetry": "T1", "allowed_in": "neither Raman nor infrared", "gruneisen_parameter": 1.4, "slope_cm-1_per_GPa": 1.6, "kinetic_energy_and_motion": "Tm 99%"}, {"frequency_cm-1": 81, "symmetry": "T2", "allowed_in": "Raman and infrared", "gruneisen_parameter": 0.8, "slope_cm-1_per_GPa": 0.9, "kinetic_energy_and_motion": "Tm 68%, Rh 18%"}, {"frequency_cm-1": 83, "symmetry": "A1", "allowed_in": "Raman", "gruneisen_parameter": 0.7, "slope_cm-1_per_GPa": 0.8, "kinetic_energy_and_motion": "Tm 87%"}, {"frequency_cm-1": 86, "symmetry": "T1", "allowed_in": "neither Raman nor infrared", "gruneisen_parameter": 1.2, "slope_cm-1_per_GPa": 1.5, "kinetic_energy_and_motion": "In 54%, Tm 37%"}, {"frequency_cm-1": 89, "symmetry": "T2", "allowed_in": "Raman and infrared", "gruneisen_parameter": 1.4, "slope_cm-1_per_GPa": 1.7, "kinetic_energy_and_motion": "Tm 75%, In 23%"}, {"frequency_cm-1": 95, "symmetry": "T2", "allowed_in": "Raman and infrared", "gruneisen_parameter": 1.4, "slope_cm-1_per_GPa": 1.9, "kinetic_energy_and_motion": "Tm 90%"}, {"frequency_cm-1": 102, "symmetry": "T1", "allowed_in": "neither Raman nor infrared", "gruneisen_parameter": 1.8, "slope_cm-1_per_GPa": 2.5, "kinetic_energy_and_motion": "Tm 70%, In 30%"}, {"frequency_cm-1": 102, "symmetry": "A1", "allowed_in": "Raman", "gruneisen_parameter": 1.6, "slope_cm-1_per_GPa": 2.3, "kinetic_energy_and_motion": "Tm 99%"}, {"frequency_cm-1": 103, "symmetry": "T2", "allowed_in": "Raman and infrared", "gruneisen_parameter": 1.6, "slope_cm-1_per_GPa": 2.3, "kinetic_energy_and_motion": "Tm 88%"}, {"frequency_cm-1": 103, "symmetry": "E", "allowed_in": "Raman", "gruneisen_parameter": 2.1, "slope_cm-1_per_GPa": 3.0, "kinetic_energy_and_motion": "In 57%, Rh 25%, Tm 18%"}, {"frequency_cm-1": 109, "symmetry": "E", "allowed_in": "Raman", "gruneisen_parameter": 0.6, "slope_cm-1_per_GPa": 0.9, "kinetic_energy_and_motion": "Tm 73%, Rh 16%"}, {"frequency_cm-1": 110, "symmetry": "A1", "allowed_in": "Raman", "gruneisen_parameter": 1.3, "slope_cm-1_per_GPa": 2.1, "kinetic_energy_and_motion": "Tm 98%"}, {"frequency_cm-1": 110, "symmetry": "T1", "allowed_in": "neither Raman nor infrared", "gruneisen_parameter": 1.3, "slope_cm-1_per_GPa": 2.0, "kinetic_energy_and_motion": "Tm 79%"}, {"frequency_cm-1": 117, "symmetry": "T2", "allowed_in": "Raman and infrared", "gruneisen_parameter": 2.0, "slope_cm-1_per_GPa": 3.4, "kinetic_energy_and_motion": "In 64%, Tm 33%"}, {"frequency_cm-1": 118, "symmetry": "E", "allowed_in": "Raman", "gruneisen_parameter": 2.2, "slope_cm-1_per_GPa": 3.6, "kinetic_energy_and_motion": "Rh 46%, Tm 31%, In 23%"}, {"frequency_cm-1": 125, "symmetry": "T1", "allowed_in": "neither Raman nor infrared", "gruneisen_parameter": 2.1, "slope_cm-1_per_GPa": 3.7, "kinetic_energy_and_motion": "Tm 67%, Rh 32%"}, {"frequency_cm-1": 128, "symmetry": "T2", "allowed_in": "Raman and infrared", "gruneisen_parameter": 1.7, "slope_cm-1_per_GPa": 3.1, "kinetic_energy_and_motion": "In 45%, Tm 45%"}, {"frequency_cm-1": 130, "symmetry": "T2", "allowed_in": "Raman and infrared", "gruneisen_parameter": 1.7, "slope_cm-1_per_GPa": 3.2, "kinetic_energy_and_motion": "Tm 57%, Rh 40%"}, {"frequency_cm-1": 134, "symmetry": "T2", "allowed_in": "Raman and infrared", "gruneisen_parameter": 1.3, "slope_cm-1_per_GPa": 2.5, "kinetic_energy_and_motion": "Tm 73%, Rh 20%"}, {"frequency_cm-1": 146, "symmetry": "A1", "allowed_in": "Raman", "gruneisen_parameter": 1.9, "slope_cm-1_per_GPa": 3.9, "kinetic_energy_and_motion": "In 98%"}, {"frequency_cm-1": 149, "symmetry": "T2", "allowed_in": "Raman and infrared", "gruneisen_parameter": 1.8, "slope_cm-1_per_GPa": 3.8, "kinetic_energy_and_motion": "Rh 67%, Tm 33%"}, {"frequency_cm-1": 150, "symmetry": "A1", "allowed_in": "Raman", "gruneisen_parameter": 1.3, "slope_cm-1_per_GPa": 2.8, "kinetic_energy_and_motion": "Rh 86%"}], "bulk_modulus_GPa": 71}, "structure": {"cell": {"a": 13.387}, "sites": [["Tm", "16e", 0.0992, 0.0992, 0.0992], ["Tm", "24f", 0.3114, 0, 0], ["Tm", "24g", 0.5606, 0.25, 0.25], ["Rh", "16e", 0.8922, 0.8922, 0.8922], ["In", "16e", 0.3332, 0.3332, 0.3332]], "relaxed_in": "r²SCAN", "starting_structure": "a calculated one from the Materials Project"}, "ground_state": {"method": "r²SCAN", "program": "our DFT code", "energy_above_hull_meV_per_atom": 0, "magnetic_order_without_4f_moments": "none"}, "notes_on_the_results": {"notes": ["If it's really a metal, free electrons largely hide the infrared lines.", "A separate calculation of its harmonic spectrum, by frozen waves, found no imaginary mode at its own wavevectors."]}, "run_times": {"this_property": ["Our DFT code, r²SCAN relaxation in a fixed cell, 3 runs (24 atoms, 6×6×6 k-mesh): from 42 s (3 steps) to 2.3 min (4 steps) on 16 vCPUs (Intel Xeon), summing to 3.9 min.", "Our DFT code, r²SCAN DFPT Γ-point phonons with their ground state, 3 runs (24 atoms, 6×6×6 k-mesh): 65 min to 3.9 h each on 16 vCPUs, summing to 7.0 h.", "Together these used 113 vCPU-hours."]}}